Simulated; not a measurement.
{"series": "Ions by the loss of Br from WClₙBr2, in the gas", "what_changes": "the number of Cl ligands, n", "about": "These values are gathered from the members' own records, and the series may have further members that aren't given here. A pair of members is compared in the methods that have both. The methods disagree on it if two put it in opposite orders, each by more than any stated margin, and it's otherwise too close to tell if one is within that margin. Signs are counted likewise. A percentage is null where the mean size is within the margin. Agreement between methods doesn't show that they're right.", "quantities": [{"quantity": "the threshold at 0 K of dissociative attachment, with the electron on what is lost, in eV", "methods_and_checks": ["A threshold is the least energy that an electron has to bring for the parts at rest, with no barrier or resonance calculated, and a negative one means that the step gives out energy. Single points in PySCF, in a triple-zeta basis with diffuse functions (quadruple zeta for CCSD(T)), on ωB97X-D3(BJ) structures, with a shared spin–orbit shift and, unless the value is vertical, zero-point energy. A member may never have been made. Each ion has the lowest form that any start reached. Other isomers weren't searched for, and may lie lower. Thresholds of attachment aren't checked against measurements."], "members": [{"member": "e⁻ + WBr2 → WBr + Br⁻", "ωB97M-V": 0.62, "PBE0-D3(BJ)": 0.62, "r²SCAN-D4": 0.62, "B2GP-PLYP-D3(BJ)": 0.77, "CCSD(T)": 0.6}, {"member": "e⁻ + WClBr2 → WClBr + Br⁻", "note": "The triplet of WClBr lies too close to its quintet to be sure of its spin.", "ωB97M-V": 0.5, "PBE0-D3(BJ)": 0.56, "r²SCAN-D4": 0.57, "B2GP-PLYP-D3(BJ)": 0.69, "CCSD(T)": 0.48}, {"member": "e⁻ + WCl2Br2 → WCl2Br + Br⁻", "ωB97M-V": -0.11, "PBE0-D3(BJ)": 0.01, "r²SCAN-D4": 0.13, "B2GP-PLYP-D3(BJ)": 0.17, "CCSD(T)": -0.11}, {"member": "e⁻ + WCl3Br2 → WCl3Br + Br⁻", "ωB97M-V": -1.34, "PBE0-D3(BJ)": -1.12, "r²SCAN-D4": -1.06, "B2GP-PLYP-D3(BJ)": -0.93, "CCSD(T)": -1.19}], "agreement": {"margin": 0.05, "all methods": {"on_each_member's_sign": {"agree": 3, "disagree": 1}, "on_each_pair's_order": {"agree": 5, "disagree": 0, "too_close_to_tell": 1}}, "PBE0-D3(BJ) against ωB97M-V": {"on_each_member's_sign": {"agree": 3, "disagree": 0, "too_close_to_tell": 1}, "on_each_pair's_order": {"agree": 6, "disagree": 0}, "mean_difference": 0.1, "mean_absolute_difference_as_percent_of_the_mean_size": 15.6, "mean_absolute_difference_in_changes_between_members_as_percent_of_their_mean_size": 11.1}, "r²SCAN-D4 against ωB97M-V": {"on_each_member's_sign": {"agree": 3, "disagree": 1}, "on_each_pair's_order": {"agree": 5, "disagree": 0, "too_close_to_tell": 1}, "mean_difference": 0.147, "mean_absolute_difference_as_percent_of_the_mean_size": 23.0, "mean_absolute_difference_in_changes_between_members_as_percent_of_their_mean_size": 15.6}, "B2GP-PLYP-D3(BJ) against ωB97M-V": {"on_each_member's_sign": {"agree": 3, "disagree": 1}, "on_each_pair's_order": {"agree": 6, "disagree": 0}, "mean_difference": 0.258, "mean_absolute_difference_as_percent_of_the_mean_size": 40.1, "mean_absolute_difference_in_changes_between_members_as_percent_of_their_mean_size": 13.4}, "CCSD(T) against ωB97M-V": {"on_each_member's_sign": {"agree": 4, "disagree": 0}, "on_each_pair's_order": {"agree": 6, "disagree": 0}, "mean_difference": 0.0275, "mean_absolute_difference_as_percent_of_the_mean_size": 7.4, "mean_absolute_difference_in_changes_between_members_as_percent_of_their_mean_size": 8.2}}}, {"quantity": "the threshold at 0 K of dissociative ionisation, in eV", "methods_and_checks": ["A threshold is the least energy that an electron has to bring for the parts at rest, with no barrier or resonance calculated, and a negative one means that the step gives out energy. Single points in PySCF, in a triple-zeta basis with diffuse functions (quadruple zeta for CCSD(T)), on ωB97X-D3(BJ) structures, with a shared spin–orbit shift and, unless the value is vertical, zero-point energy. A member may never have been made. Each ion has the lowest form that any start reached. Other isomers weren't searched for, and may lie lower. The check that follows covers only the members that are marked as within it. On 16 measured thresholds of dissociative ionisation (of halomethanes, three hydrides and three carbonyls), ωB97M-V is off by a mean of 0.25 eV (2.1%), which passes the limit of 3% that was set beforehand, as do its trends."], "members": [{"member": "e⁻ + WBr2 → WBr⁺ + Br + 2 e⁻", "ωB97M-V": 11.65, "PBE0-D3(BJ)": 11.73, "r²SCAN-D4": 11.8, "B2GP-PLYP-D3(BJ)": 11.72, "CCSD(T)": 11.65}, {"member": "e⁻ + WClBr2 → WClBr⁺ + Br + 2 e⁻", "ωB97M-V": 11.72, "PBE0-D3(BJ)": 11.75, "r²SCAN-D4": 11.73, "B2GP-PLYP-D3(BJ)": 11.75, "CCSD(T)": 11.65}, {"member": "e⁻ + WCl2Br2 → WCl2Br⁺ + Br + 2 e⁻", "note": "The singlet of WCl2Br⁺ lies too close to its triplet to be sure of its spin.", "ωB97M-V": 11.34, "PBE0-D3(BJ)": 11.4, "r²SCAN-D4": 11.42, "B2GP-PLYP-D3(BJ)": 11.42, "CCSD(T)": 11.3}, {"member": "e⁻ + WCl3Br2 → WCl3Br⁺ + Br + 2 e⁻", "ωB97M-V": 10.07, "PBE0-D3(BJ)": 10.15, "r²SCAN-D4": 10.15, "B2GP-PLYP-D3(BJ)": 10.18, "CCSD(T)": 10.12}], "agreement": {"margin": 0.05, "all methods": {"on_each_member's_sign": {"agree": 4, "disagree": 0}, "on_each_pair's_order": {"agree": 5, "disagree": 1}}, "PBE0-D3(BJ) against ωB97M-V": {"on_each_member's_sign": {"agree": 4, "disagree": 0}, "on_each_pair's_order": {"agree": 5, "disagree": 0, "too_close_to_tell": 1}, "mean_difference": 0.0625, "mean_absolute_difference_as_percent_of_the_mean_size": 0.6, "mean_absolute_difference_in_changes_between_members_as_percent_of_their_mean_size": 3.2}, "r²SCAN-D4 against ωB97M-V": {"on_each_member's_sign": {"agree": 4, "disagree": 0}, "on_each_pair's_order": {"agree": 5, "disagree": 1}, "mean_difference": 0.08, "mean_absolute_difference_as_percent_of_the_mean_size": 0.7, "mean_absolute_difference_in_changes_between_members_as_percent_of_their_mean_size": 8.0}, "B2GP-PLYP-D3(BJ) against ωB97M-V": {"on_each_member's_sign": {"agree": 4, "disagree": 0}, "on_each_pair's_order": {"agree": 5, "disagree": 0, "too_close_to_tell": 1}, "mean_difference": 0.0725, "mean_absolute_difference_as_percent_of_the_mean_size": 0.6, "mean_absolute_difference_in_changes_between_members_as_percent_of_their_mean_size": 4.8}, "CCSD(T) against ωB97M-V": {"on_each_member's_sign": {"agree": 4, "disagree": 0}, "on_each_pair's_order": {"agree": 5, "disagree": 0, "too_close_to_tell": 1}, "mean_difference": -0.015, "mean_absolute_difference_as_percent_of_the_mean_size": 0.4, "mean_absolute_difference_in_changes_between_members_as_percent_of_their_mean_size": 7.6}}}, {"quantity": "the threshold at 0 K of dissociative attachment, with the electron on what remains, in eV", "methods_and_checks": ["A threshold is the least energy that an electron has to bring for the parts at rest, with no barrier or resonance calculated, and a negative one means that the step gives out energy. Single points in PySCF, in a triple-zeta basis with diffuse functions (quadruple zeta for CCSD(T)), on ωB97X-D3(BJ) structures, with a shared spin–orbit shift and, unless the value is vertical, zero-point energy. A member may never have been made. Each ion has the lowest form that any start reached. Other isomers weren't searched for, and may lie lower. Thresholds of attachment aren't checked against measurements."], "members": [{"member": "e⁻ + WBr2 → WBr⁻ + Br", "note": "The methods disagree on the spin of WBr⁻: the septet is lower in r²SCAN-D4, by up to 0.07 eV. The relaxed WBr⁻ is taken as the quintet in every method. The spin–orbit shift, which is only rough for a transition metal's ions, is 0.35 eV for this value.", "ωB97M-V": 2.11, "PBE0-D3(BJ)": 2.48, "r²SCAN-D4": 2.61, "B2GP-PLYP-D3(BJ)": 2.41, "CCSD(T)": 2.13}, {"member": "e⁻ + WClBr2 → WClBr⁻ + Br", "note": "The quartet of WClBr⁻ lies too close to its sextet to be sure of its spin.", "ωB97M-V": 1.85, "PBE0-D3(BJ)": 1.88, "r²SCAN-D4": 2.01, "B2GP-PLYP-D3(BJ)": 2.07, "CCSD(T)": 1.77}, {"member": "e⁻ + WCl2Br2 → WCl2Br⁻ + Br", "ωB97M-V": 1.17, "PBE0-D3(BJ)": 1.4, "r²SCAN-D4": 1.64, "B2GP-PLYP-D3(BJ)": 1.58, "CCSD(T)": 1.21}, {"member": "e⁻ + WCl3Br2 → WCl3Br⁻ + Br", "note": "CCSD(T) is unsure, since its triples move it by 0.63 eV for this value.", "ωB97M-V": -0.45, "PBE0-D3(BJ)": -0.02, "r²SCAN-D4": 0.27, "B2GP-PLYP-D3(BJ)": 0.19, "CCSD(T)": -0.22}], "agreement": {"margin": 0.05, "all methods": {"on_each_member's_sign": {"agree": 3, "disagree": 1}, "on_each_pair's_order": {"agree": 6, "disagree": 0}}, "PBE0-D3(BJ) against ωB97M-V": {"on_each_member's_sign": {"agree": 3, "disagree": 0, "too_close_to_tell": 1}, "on_each_pair's_order": {"agree": 6, "disagree": 0}, "mean_difference": 0.265, "mean_absolute_difference_as_percent_of_the_mean_size": 19.0, "mean_absolute_difference_in_changes_between_members_as_percent_of_their_mean_size": 16.0}, "r²SCAN-D4 against ωB97M-V": {"on_each_member's_sign": {"agree": 3, "disagree": 1}, "on_each_pair's_order": {"agree": 6, "disagree": 0}, "mean_difference": 0.462, "mean_absolute_difference_as_percent_of_the_mean_size": 33.2, "mean_absolute_difference_in_changes_between_members_as_percent_of_their_mean_size": 20.5}, "B2GP-PLYP-D3(BJ) against ωB97M-V": {"on_each_member's_sign": {"agree": 3, "disagree": 1}, "on_each_pair's_order": {"agree": 6, "disagree": 0}, "mean_difference": 0.393, "mean_absolute_difference_as_percent_of_the_mean_size": 28.1, "mean_absolute_difference_in_changes_between_members_as_percent_of_their_mean_size": 16.4}, "CCSD(T) against ωB97M-V": {"on_each_member's_sign": {"agree": 4, "disagree": 0}, "on_each_pair's_order": {"agree": 6, "disagree": 0}, "mean_difference": 0.0525, "mean_absolute_difference_as_percent_of_the_mean_size": 6.6, "mean_absolute_difference_in_changes_between_members_as_percent_of_their_mean_size": 11.4}}}]}